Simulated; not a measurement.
{"formula": "Rh5Ir4", "space_group": "I4/mmm", "property": "Mössbauer parameters", "of": {"nucleus": "193Ir"}, "method": {"name": "r²SCAN", "program": "dft", "known_error": "These runs use's own PAW data, which differ from the ground state's."}, "notes": ["Spin–orbit coupling is left out, which can move the gradients at and beside Ir. In our tests it moved some heavy elements' by next to nothing, and Bi's in Bi₂Se₃ by over half."], "values": {"sites": {"Ir": {"isomer_shift_mm_per_s": 0.48, "quadrupole_splitting_mm_per_s": -0.12, "Vzz_1e21_V_per_m2": -0.73, "asymmetry": 0.42, "Vzz_axis": "at right angles to c (along its bonds to Ir and Rh)"}}}, "structure": {"cell": {"a": 8.104, "c": 3.819}, "sites": [["Rh", "2a", 0, 0, 0], ["Rh", "8h", 0.3326, 0.3326, 0], ["Ir", "8i", 0.3357, 0, 0]], "relaxed_in": "r²SCAN", "starting_structure": "a calculated one from the Alexandria database"}, "ground_state": {"method": "r²SCAN", "program": "dft", "energy_above_hull_meV_per_atom": 5, "magnetic_order": "none"}, "notes_on_the_results": {"notes": ["The parameters are for atoms at rest. Velocities are for the γ ray of 73 keV. The splitting has the sign of eQVzz, for the ground level's tabulated quadrupole moment Q of +751 mb (Stone, IAEA, INDC(NDS)-0833, 2021).", "By Löwdin's projections in the DFT code, Ir's d orbitals hold 7.82 electrons, and dxy + dx²−y² − (dxz + dyz)/2 − dz² is 0.00, with z along the axis of Vzz. These counts move charge from anions to cations, so they compare only between sites with like neighbours, and to about 0.03 electron. A positive imbalance makes Vzz more positive, but uneven p orbitals, which aren't counted, often outweigh it.", "The isomer shift is against Ir metal, from the density at the nucleus by a straight line that is fitted to the measured shifts of 7 sites. So few sites make the known error itself unsure, and five of them are complex ions, which we calculated in salts of our own choice."]}, "run_times": {"this_property": ["r²SCAN single point with electric field gradients (9 atoms, 3,000 k-points): 56 s on 4 vCPUs (Intel Xeon).", "r²SCAN single point with electric field gradients on a coarser k-mesh as a check (9 atoms, 1,536 k-points): 38 s on 4 vCPUs (Intel Xeon).", "r²SCAN single point (9 atoms, 648 k-points): 27 s on 4 vCPUs (AMD EPYC).", "Together these used 8.1 vCPU-minutes."]}}